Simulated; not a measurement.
{"formula": "KCr(CO3)(PO4)", "space_group": "P2_1", "property": "relaxed structure and formation energy", "method": {"name": "r²SCAN+U (U = 1 eV on Cr)", "program": "dft", "known_error": "On oxides and halides with a U in our tests, it missed measured formation enthalpies by 0.03 eV per atom and volumes by 1% on average. Its competing phases and elements may have used any of our builds. Put on one zero, their energies agreed within 0.13 meV per atom in nine of ten, but about one magnetic run in fifty ended in another state."}, "notes": ["The hull is built from a list of measured and predicted phases of these elements, in the same method. Most of those were relaxed by a learned potential and then loosely by DFT, which in a few left the potential's cell as it was.", "The energies of the metals with a U, and of O₂, F₂ and Cl₂, each have a shift that is fitted to measured formation enthalpies.", "A label such as O1 counts that element's sites, in the structure's order.", "The formation energy is relative to bcc K, Cr's fitted energy, graphite, black P (measured enthalpies usually start from red P or else from white P, which lies higher) and O₂'s fitted energy.", "r²SCAN+U can choose the wrong magnetic order, or give one to a crystal that really has none."], "caution": "Some of these results are doubtful; see the notes after them.", "values": {"formation_energy_eV_per_atom": -2.108, "energy_above_hull_meV_per_atom": 51, "band_gap_eV": 0.67, "gap_is_direct": false, "least_direct_gap_eV": 0.71, "density_g_per_cm3": 2.85, "volume_Å3_per_atom": 13.03, "magnetic_order": "ferromagnetic", "kind_of_order_is_decided_in_this_method": false, "net_moment_μB_per_formula_unit": 2.0, "dimensions_of_bonding": 3, "is_polar": true, "nearest_neighbours_Å": {"C–O": 1.22, "P–O": 1.52, "Cr–O": 1.86, "K–O": 2.77}, "neighbours": {"K": "8 O at 2.77 to 3.17 Å [1 more O at 3.46 Å]", "Cr": "6 O at 1.86 to 1.97 Å [CrO₆ octahedron, angles 68 to 101°]", "C": "3 O (1 at 1.22, 1 at 1.31 and 1 at 1.33 Å)", "P": "4 O (1 at 1.52, 1 at 1.53 and 2 at 1.54 Å)", "O1": "1 C at 1.31 Å, 1 Cr at 1.97 Å (C–O–Cr 90°) and 2 K at 2.97 and 2.99 Å", "O2": "1 P at 1.52 Å and 1 Cr at 1.88 Å (P–O–Cr 150°)", "O3": "1 P at 1.54 Å, 1 Cr at 1.89 Å (P–O–Cr 140°) and 1 K at 2.77 Å", "O4 and O6": "1 P at 1.53 to 1.54 Å, 1 Cr at 1.86 to 1.96 Å (P–O–Cr 133 to 140°) and 1 K at 3.14 to 3.17 Å", "O5": "1 C at 1.22 Å and 2 K at 2.78 and 2.85 Å", "O7": "1 C at 1.33 Å, 1 Cr at 1.89 Å (C–O–Cr 93°) and 1 K at 3.03 Å"}, "shortest_distances_of_other_pairs_Å": {"K–C": 3.25, "K–Cr": 3.78}, "lowest_mixture_of_other_formulas": [{"formula": "KCrP2O7", "space_group": "P2_1/c", "share_of_atoms": 0.5, "formation_energy_eV_per_atom": -2.558, "structure_is_from": "the Materials Project"}, {"formula": "CO2", "space_group": "Pa-3", "share_of_atoms": 0.182, "formation_energy_eV_per_atom": -1.463, "structure_is_from": "the Materials Project"}, {"formula": "K2Cr2O7", "space_group": "C2/c", "share_of_atoms": 0.167, "formation_energy_eV_per_atom": -1.938, "structure_is_from": "the Materials Project"}, {"formula": "KCr(CO3)2", "space_group": "R-3", "share_of_atoms": 0.151, "formation_energy_eV_per_atom": -1.924, "structure_is_from": "Alexandria"}], "energy_above_that_mixture_meV_per_atom": 51}, "structure": {"cell": {"a": 5.014, "b": 6.15, "c": 9.405, "beta": 81.18}, "sites": [["K", "2a", 0.0958, 0, 0.3419], ["Cr", "2a", 0.2681, 0.9292, 0.842], ["C", "2a", 0.4573, 0.9257, 0.5962], ["P", "2a", 0.3061, 0.4267, 0.9352], ["O", "2a", 0.1966, 0.9258, 0.6415], ["O", "2a", 0.0955, 0.4238, 0.0704], ["O", "2a", 0.2667, 0.622, 0.8384], ["O", "2a", 0.2682, 0.2314, 0.837], ["O", "2a", 0.5665, 0.9298, 0.4706], ["O", "2a", 0.4093, 0.9282, 0.0257], ["O", "2a", 0.5906, 0.9208, 0.7085]], "relaxed_in": "r²SCAN+U (U = 1 eV on Cr)", "before_relaxation": {"source": "a calculated one from the Materials Project", "space_group": "P2_1", "cell": {"a": 5.262, "b": 6.258, "c": 10.425, "beta": 91.23}, "sites": [["K", "2a", 0.2353, 0, 0.2897], ["Cr", "2a", 0.2197, 0.889, 0.8581], ["C", "2a", 0.2927, 0.8709, 0.6324], ["P", "2a", 0.2806, 0.3849, 0.9426], ["O", "2a", 0.0647, 0.8799, 0.6854], ["O", "2a", 0.1071, 0.3805, 0.0591], ["O", "2a", 0.2221, 0.5782, 0.8531], ["O", "2a", 0.2253, 0.1915, 0.8515], ["O", "2a", 0.3362, 0.8546, 0.5176], ["O", "2a", 0.4357, 0.887, 0.0177], ["O", "2a", 0.4727, 0.8771, 0.7268]]}}, "notes_on_the_results": {"notes": ["DFT reaches this structure both by itself and after a learned potential has taken the relaxation's first steps. No distortion of lower symmetry was looked for, except any that an order of spins or orbitals brings, so the crystal may be unstable against one.", "The crystal's relaxation moved far from the starting structure.", "Through its 6 O, Cr shares an edge with 1 C, and corners with 4 P. Through its 3 O, C shares an edge with 1 Cr. Through its 4 O, P shares corners with 4 Cr. That count leaves out K.", "No other structure of this formula was found to lie lower.", "The magnetic order is undecided, since the lowest states are too close to rank with confidence.", "Occupations of the d shells' natural orbitals, out of 1 for each spin, with U = 1 eV on Cr: Cr, majority 0.97 × 2, 0.42, 0.37, 0.35 and minority 0.32, 0.30, 0.19, 0.13, 0.10.", "The electrons with a U may settle in several states, and this is the lowest that a search found in this cell.", "The band gap is indirect, from the zone-boundary point k = (0, 0, 0.5) to a point near k = (0.03, 0.31, 0.37). Both edges of the gap belong to the majority spin. The least direct gap within one spin lies at the zone-boundary point k = (0, 0, 0.5). Here k is in the reciprocal axes of the conventional cell.", "In our tests on oxides of tetravalent or pentavalent Cr, so narrow a gap in r²SCAN with a U was typically a quarter of HSE06's. So it may be several times too narrow, though the only one that we could set against measurement was too wide."]}, "run_times": {"relaxation_and_ground_state": ["The learned potential PET-OMat, first guess at the structure, which DFT may not use (22 atoms): 15 s on 4 vCPUs (AMD EPYC).", "r²SCAN+U single point, 31 runs (spin-polarised): from 10 s (22 atoms, 36 k-points) to 5.0 min (88 atoms, 48 k-points) on 16 vCPUs, summing to 23 min.", "r²SCAN+U single point, 5 runs (22 atoms): from 36 s (24 k-points, spin-polarised, light settings) to 67 s (30 k-points, spin-polarised) on 4 vCPUs (Intel Xeon), summing to 4.0 min.", "r²SCAN+U search for the lowest filling of the orbitals, 3 runs (22 atoms, spin-polarised, light settings): from 35 s (12 k-points) to 2.5 min (8 k-points) on 4 vCPUs (Intel Xeon), summing to 5.4 min.", "r²SCAN+U relaxation, 4 runs (22 atoms, spin-polarised): from 19 s (75 k-points, 2 steps) to 2.3 min (75 k-points, 14 steps) on 16 vCPUs (Intel Xeon), summing to 3.9 min.", "r²SCAN+U single point with band energies, 3 runs (22 atoms, 192 k-points, spin-polarised): from 51 s (bands at 19 k-points) to 1.8 min (bands at 53 k-points) on 16 vCPUs (Intel Xeon), summing to 4.1 min.", "Together these used 8.9 vCPU-hours."]}}